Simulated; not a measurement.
{"material": "amorphous SiO₂/largely crystalline HfO₂ with an oxide layer of 50% Eu and 50% Rb", "family": "dipole layers between amorphous silica and largely crystalline hafnia", "design": {"dopant": "Eu", "codopant": "Rb", "share": 50}, "added_cations_1e14_per_cm2": {"Eu": 3.63, "Rb": 3.63}, "method": "Learned potentials made this structure. NEP89 quenched the two films, and PET-MAD relaxed them, and then, with every mass set to 25 u, melted the middle of the stack at 5000 K, held it at 3200 K for 4.5 ps, cooled it to 1400 K in 9 ps and then to 100 K, and relaxed it. r²SCAN in VASP at 420 eV (PAW, Γ point, dipole correction) then relaxed it for up to 12 steps, towards 0.12 eV/Å. Atoms tagged 0 stayed where the potentials put them, and those tagged 2 moved as one body. A threshold shift is the vacuum step of a blank, which is the same stack with a layer of HfO₂, less this stack's. The learned potential is poor for open 4f shells, so it melted Y in place of Eu, and only the DFT relaxation tells the two apart. There Eu is trivalent, with its 4f electrons held in the core, so their levels are left out of the gap. Our DFT code has no PAW file of Eu, Gd or Yb with 4f in the core, so VASP calculated these cells. The undoped ones are our DFT code's.", "check_against_measurements": "This method missed its check: for six elements, differences between mean shifts were 0.32 V off, where 0.25 was allowed and predicting no change gives 0.44. That supports a large change's direction, and not its size. The other quantities are unchecked. No measured shift was compared for Eu. No measured shift was compared for Rb.", "limits": "There is no silicon channel, gate metal or fixed charge, and the layer was put at the interface by hand. The potentials have no explicit long-range electrostatics. PET-MAD's energies favour large dipoles more than r²SCAN's do, so it probably exaggerates differences between layers. The slab's free faces can set its gap. The melt's height is fixed by an assumed volume for each oxide, which the added thickness mostly repeats.", "note": "This is one small glass. Its step scatters from glass to glass by 0.6 to 1.2 V, depending on the layer, so only the mean of many is a prediction. A state's shares are of its weight inside VASP's PAW spheres, and another division would give other shares.", "zero_of_the_shifts": "The blank only adds HfO₂ to HfO₂, which should shift nothing, yet its vacuum step lies 0.26 ± 0.05 V from that of the stack with no layer, for an unknown cause. So the zero of these shifts is unsure by about that much, and those from the blank were mostly more negative than the measured ones.", "threshold_shift_of_all_cells_V": {"mean": -1.35, "standard_error": 0.097, "cells": 124, "mean_from_the_stack_with_no_layer": -1.085}, "r2SCAN": {"vacuum_step_hafnia_less_silica_eV": -1.027, "slab_gap_eV": 3.526, "highest_filled_state_shares": {"O": 0.91, "Si": 0.0, "Hf": 0.09, "Rb": 0.0, "Eu": 0.0}, "lowest_empty_state_shares": {"O": 0.13, "Si": 0.0, "Hf": 0.86, "Rb": 0.01, "Eu": 0.01}, "threshold_shift_V": 0.0, "largest_force_left_eV_per_angstrom": 0.156, "dopants": {"Eu": {"effective_coordination_number": 4.8, "oxygen_bond_angstrom": 2.261, "share_of_its_oxygens_on_Si": 0.59, "share_of_its_oxygens_on_Hf": 0.47}, "Rb": {"effective_coordination_number": 6.53, "oxygen_bond_angstrom": 2.899, "share_of_its_oxygens_on_Si": 0.73, "share_of_its_oxygens_on_Hf": 0.35}}, "Si_O_Si_bridges": 42, "oxygens_on_one_Si": 12, "O_O_bonds": 0}, "structure_from_the_learned_potentials": {"cell_angstrom": [10.5, 10.5, 29.0], "elements": "O Si O Si O O O O O O Si O Si O O O O Si O Si O O O Si O O Si O O O O Si Si Si O O Si O Si O O O O O O O Si Si Si O Si O Si Si O Si O O O O Si O Si Si O O O O O O Si O O Hf O O O O O O O Hf O O Hf O O Hf Hf Hf Hf O O O O O Hf O O O O O Hf O Hf Hf Hf O Hf O Hf Hf O O O Hf O Hf Hf O O O O Hf O O O O O O Hf O O Hf O O Hf O O Hf Hf O O O Rb Rb O Rb O Eu O Eu O O O Rb Eu O O Eu", "tags": "1000110001011011010110111001100111110001110011100010011110000100000001001121121222111222111222112121122121211221121121122122122221122211211222111111111111111111", "positions_angstrom": [[1.646, 3.212, 10.083], [8.499, 0.38, 6.282], [6.005, 5.307, 7.874], [9.253, 5.872, 6.817], [7.033, 1.281, 12.193], [6.822, 3.936, 9.976], [2.183, 1.842, 8.062], [8.112, 10.235, 7.725], [0.698, 2.908, 6.142], [6.037, 9.113, 9.282], [9.8, 2.844, 6.989], [9.125, 5.234, 10.031], [1.042, 1.948, 9.217], [5.594, 0.103, 7.255], [3.522, 2.515, 11.861], [8.829, 10.449, 10.712], [1.512, 9.627, 7.731], [6.011, 7.979, 10.519], [10.091, 1.973, 8.326], [8.624, 6.732, 9.64], [4.295, 3.788, 9.561], [7.318, 10.379, 5.27], [6.854, 1.098, 9.505], [3.123, 3.638, 10.779], [6.454, 8.706, 11.854], [7.854, 5.862, 5.984], [1.434, 7.113, 5.968], [10.164, 1.415, 15.495], [2.54, 8.676, 9.706], [1.994, 0.681, 5.702], [9.397, 4.352, 7.355], [9.426, 9.17, 11.481], [1.848, 9.742, 10.77], [3.876, 6.56, 15.063], [9.838, 6.419, 13.641], [4.617, 7.182, 10.844], [5.011, 2.874, 6.067], [5.503, 6.865, 5.766], [4.252, 7.87, 5.774], [7.039, 6.842, 9.945], [2.973, 10.152, 11.796], [1.201, 0.58, 10.054], [9.069, 6.907, 8.08], [4.816, 9.271, 5.058], [9.302, 7.868, 10.535], [3.133, 5.103, 11.459], [8.268, 4.087, 10.77], [2.5, 8.381, 8.123], [2.096, 2.129, 6.458], [8.59, 2.023, 6.259], [3.555, 6.594, 11.967], [5.71, 4.23, 5.486], [5.738, 3.947, 8.75], [9.487, 4.864, 13.457], [8.816, 2.566, 10.692], [7.856, 1.242, 10.823], [9.078, 4.21, 14.923], [1.685, 7.072, 7.587], [0.053, 6.23, 5.849], [9.991, 10.393, 5.976], [1.025, 9.971, 6.201], [8.244, 4.554, 12.345], [6.66, 10.376, 8.437], [6.28, 5.552, 6.273], [3.852, 8.416, 7.241], [5.303, 1.534, 5.185], [3.381, 3.003, 6.033], [5.571, 2.79, 7.611], [1.128, 8.597, 5.373], [4.268, 5.102, 15.66], [5.718, 0.02, 5.632], [2.946, 6.941, 5.282], [1.047, 2.259, 19.938], [6.361, 0.308, 19.461], [6.378, 9.272, 22.122], [7.937, 5.466, 20.299], [0.298, 3.93, 13.155], [6.375, 4.025, 22.123], [2.223, 6.877, 15.34], [8.128, 3.699, 23.934], [8.127, 8.95, 23.935], [4.625, 5.139, 22.416], [8.638, 7.679, 19.282], [1.124, 10.234, 20.276], [10.066, 9.239, 19.335], [9.876, 9.273, 22.118], [1.134, 1.257, 23.881], [8.126, 10.388, 22.408], [0.429, 3.124, 15.005], [2.662, 1.052, 19.557], [9.799, 6.018, 19.654], [9.879, 1.298, 21.927], [4.628, 1.257, 23.881], [2.874, 4.026, 22.124], [0.769, 7.591, 19.63], [1.198, 3.676, 16.775], [4.628, 10.387, 22.409], [2.349, 0.573, 17.602], [1.125, 3.697, 23.942], [6.209, 8.769, 19.164], [2.402, 2.48, 14.827], [6.377, 6.549, 21.932], [2.876, 7.803, 23.513], [1.231, 5.253, 20.335], [2.876, 2.55, 23.508], [1.258, 3.892, 18.792], [9.877, 2.552, 23.509], [4.666, 7.802, 15.74], [0.802, 0.099, 16.495], [1.122, 8.95, 23.936], [1.126, 5.137, 22.416], [1.491, 7.146, 17.265], [3.151, 2.88, 18.712], [2.879, 1.303, 21.921], [8.397, 10.306, 20.279], [2.872, 6.707, 19.765], [4.622, 3.697, 23.937], [6.62, 7.041, 19.967], [5.317, 9.67, 16.197], [9.88, 4.022, 22.122], [8.12, 1.26, 23.879], [10.441, 5.943, 17.746], [1.133, 6.509, 23.885], [1.125, 10.389, 22.408], [1.606, 9.908, 14.779], [2.881, 6.553, 21.929], [2.875, 9.277, 22.126], [9.876, 6.549, 21.932], [8.128, 6.509, 23.887], [4.278, 6.456, 13.454], [9.434, 1.834, 19.791], [6.375, 1.299, 21.923], [4.628, 8.946, 23.935], [6.378, 7.801, 23.513], [9.731, 3.786, 19.13], [9.956, 0.57, 18.272], [9.877, 7.805, 23.511], [4.8, 6.124, 20.001], [4.494, 0.297, 20.247], [6.375, 2.552, 23.506], [8.129, 5.139, 22.414], [4.627, 6.506, 23.891], [0.2, 8.782, 17.225], [2.933, 8.042, 18.331], [5.632, 3.885, 13.176], [4.188, 0.885, 9.712], [0.558, 9.241, 11.616], [8.258, 6.938, 16.109], [7.518, 1.983, 19.284], [6.979, 9.964, 13.424], [5.674, 0.55, 17.611], [3.09, 0.873, 13.517], [4.919, 0.232, 14.555], [7.08, 9.431, 15.555], [2.245, 7.429, 12.247], [7.743, 2.301, 16.595], [0.822, 8.036, 13.632], [9.046, 9.122, 13.038], [2.554, 5.512, 18.175], [3.342, 3.404, 16.591]]}, "structure_after_r2SCAN": {"cell_angstrom": [10.5, 10.5, 29.0], "elements": "O Si O Si O O O O O O Si O Si O O O O Si O Si O O O Si O O Si O O O O Si Si Si O O Si O Si O O O O O O O Si Si Si O Si O Si Si O Si O O O O Si O Si Si O O O O O O Si O O Hf O O O O O O O Hf O O Hf O O Hf Hf Hf Hf O O O O O Hf O O O O O Hf O Hf Hf Hf O Hf O Hf Hf O O O Hf O Hf Hf O O O O Hf O O O O O O Hf O O Hf O O Hf O O Hf Hf O O O Rb Rb O Rb O Eu O Eu O O O Rb Eu O O Eu", "tags": "1000110001011011010110111001100111110001110011100010011110000100000001001121121222111222111222112121122121211221121121122122122221122211211222111111111111111111", "positions_angstrom": [[1.634, 3.249, 10.056], [8.499, 0.38, 6.282], [6.005, 5.307, 7.874], [9.253, 5.872, 6.817], [7.014, 1.28, 12.19], [6.818, 3.919, 9.954], [2.183, 1.842, 8.062], [8.112, 10.235, 7.725], [0.698, 2.908, 6.142], [6.054, 9.11, 9.283], [9.8, 2.844, 6.989], [9.136, 5.222, 10.001], [1.043, 1.966, 9.216], [5.594, 0.103, 7.255], [3.55, 2.474, 11.762], [8.803, 10.457, 10.658], [1.512, 9.627, 7.731], [6.024, 7.966, 10.507], [10.091, 1.973, 8.326], [8.636, 6.728, 9.638], [4.282, 3.811, 9.516], [7.318, 10.379, 5.27], [6.839, 1.113, 9.493], [3.128, 3.634, 10.738], [6.495, 8.664, 11.85], [7.854, 5.862, 5.984], [1.434, 7.113, 5.968], [10.146, 1.553, 15.086], [2.536, 8.649, 9.688], [1.994, 0.681, 5.702], [9.397, 4.352, 7.355], [9.411, 9.198, 11.439], [1.86, 9.734, 10.726], [3.881, 6.547, 15.029], [9.663, 6.515, 13.552], [4.626, 7.181, 10.809], [5.011, 2.874, 6.067], [5.503, 6.865, 5.766], [4.252, 7.87, 5.774], [7.053, 6.83, 9.936], [3.044, 10.076, 11.705], [1.24, 0.6, 10.042], [9.069, 6.907, 8.08], [4.816, 9.271, 5.058], [9.316, 7.87, 10.525], [3.193, 5.075, 11.461], [8.254, 4.088, 10.732], [2.5, 8.381, 8.123], [2.096, 2.129, 6.458], [8.59, 2.023, 6.259], [3.559, 6.593, 11.924], [5.71, 4.23, 5.486], [5.738, 3.947, 8.75], [9.415, 4.953, 13.324], [8.807, 2.567, 10.695], [7.835, 1.248, 10.816], [9.093, 4.23, 14.762], [1.685, 7.072, 7.587], [0.053, 6.23, 5.849], [9.991, 10.393, 5.976], [1.025, 9.971, 6.201], [8.145, 4.606, 12.276], [6.66, 10.376, 8.437], [6.28, 5.552, 6.273], [3.852, 8.416, 7.241], [5.303, 1.534, 5.185], [3.381, 3.003, 6.033], [5.571, 2.79, 7.611], [1.128, 8.597, 5.373], [4.192, 5.047, 15.579], [5.718, 0.02, 5.632], [2.946, 6.941, 5.282], [0.737, 2.618, 19.535], [6.088, 0.761, 19.091], [6.051, 9.602, 21.687], [7.59, 5.855, 19.852], [0.275, 4.142, 12.907], [6.049, 4.355, 21.689], [2.242, 6.971, 15.173], [7.802, 4.029, 23.5], [7.801, 9.28, 23.5], [4.299, 5.469, 21.982], [8.344, 8.022, 18.861], [0.791, 10.586, 19.875], [9.759, 9.548, 18.901], [9.55, 9.603, 21.684], [0.808, 1.587, 23.447], [7.8, 10.718, 21.974], [0.506, 3.247, 14.688], [2.362, 1.417, 19.28], [9.509, 6.331, 19.238], [9.553, 1.628, 21.493], [4.302, 1.587, 23.446], [2.547, 4.356, 21.689], [0.467, 7.928, 19.251], [1.229, 3.85, 16.441], [4.301, 10.717, 21.975], [2.199, 1.026, 17.281], [0.798, 4.027, 23.507], [5.906, 9.166, 18.489], [2.384, 2.468, 14.59], [6.05, 6.879, 21.497], [2.55, 8.133, 23.079], [0.898, 5.606, 19.948], [2.549, 2.88, 23.074], [1.042, 4.263, 18.385], [9.55, 2.882, 23.075], [4.746, 7.724, 15.754], [0.686, 0.332, 16.216], [0.796, 9.28, 23.501], [0.8, 5.468, 21.982], [1.288, 7.452, 16.921], [2.933, 3.255, 18.6], [2.552, 1.633, 21.487], [8.054, 10.64, 19.849], [2.568, 7.156, 19.409], [4.296, 4.027, 23.503], [6.345, 7.461, 19.551], [5.363, 9.594, 16.38], [9.553, 4.352, 21.688], [7.793, 1.59, 23.444], [10.247, 6.215, 17.371], [0.806, 6.84, 23.451], [0.799, 10.719, 21.974], [1.587, 9.925, 14.689], [2.555, 6.883, 21.495], [2.548, 9.607, 21.692], [9.55, 6.879, 21.497], [7.802, 6.839, 23.452], [4.284, 6.513, 13.413], [9.195, 2.188, 19.363], [6.048, 1.63, 21.488], [4.301, 9.277, 23.5], [6.051, 8.131, 23.079], [9.48, 4.137, 18.717], [9.712, 0.897, 17.867], [9.55, 8.135, 23.076], [4.524, 6.646, 19.568], [4.209, 0.595, 19.87], [6.048, 2.882, 23.072], [7.802, 5.469, 21.98], [4.3, 6.836, 23.456], [-0.036, 9.073, 16.919], [2.654, 8.484, 17.968], [5.556, 3.913, 13.079], [4.176, 0.882, 9.648], [0.546, 9.288, 11.549], [7.903, 6.746, 15.792], [7.26, 2.367, 18.875], [6.954, 9.945, 13.495], [5.348, 1.005, 17.268], [3.178, 0.745, 13.489], [4.947, 0.065, 14.588], [7.123, 9.466, 15.712], [2.209, 7.39, 12.103], [7.685, 2.286, 16.108], [0.779, 8.038, 13.531], [9.068, 9.168, 13.002], [2.292, 5.935, 17.899], [3.433, 3.121, 16.458]]}, "run_times": ["melt and quench of 2 cells with the learned potential PET-MAD, 64 runs (160 atoms): 1,997 to 6,272 s each on 4 vCPUs (AMD EPYC, Intel Xeon).", "r²SCAN relaxation in VASP, 124 runs (160 atoms): 859 to 5,820 s each on 16 vCPUs (AMD EPYC, Intel Xeon).", "HSE06 single point in VASP, 4 runs (160 atoms): 1,174 to 1,704 s each on 16 vCPUs (AMD EPYC).", "r²SCAN relaxation in VASP, with no result as it passed its time limit: 24,004 s on 16 vCPUs (AMD EPYC)."]}